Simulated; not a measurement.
{"material": "amorphous Sn₇₇Zn₁₃W₁₀ oxide", "nominal_atomic_percent": {"O": 66.33, "Sn": 25.93, "W": 3.37, "Zn": 4.38}, "how_its_cells_were_made": "The learned potential PET-MAD-S 1.6 cooled 6 melts of about 100 atoms (starting temperature 3100 to 3500 K) at 68 to 77 K/ps, with its pressure corrected to DFT's, to 45% of their starting temperature, and then to 300 K in a few ps. VASP, in r²SCAN+rVV10 without spin, then relaxed each glass's atoms and volume at 0 K. Springs kept the hot anions from pairing. So fast a quench leaves more disorder than a real glass has, and the composition may really crystallise or unmix.", "cell": "Number 6 of 6. One cell's values scatter about the glass's.", "atoms_in_the_cell": {"O": 65, "Sn": 26, "W": 3, "Zn": 4}, "structure": {"method": "A learned potential's quench, last relaxed in r²SCAN+rVV10 by our DFT code.", "cubic_cell_side_angstrom": 10.821, "positions_angstrom": {"O": [[3.03, 4.56, 2.88], [7.2, 4.78, 10.51], [1.77, 0.09, 7.63], [4.77, 0.54, 8.81], [6.87, 5.04, 6.15], [10.45, 0.57, 10.73], [2.36, 6.06, 0.88], [8.96, 5.82, 8.43], [2.56, 1.14, 10.01], [8.3, 9.82, 1.8], [0.45, 5.15, 4.89], [1.5, 5.33, 7.76], [8.55, 2.76, 0.31], [1.98, 9.52, 10.63], [1.14, 7.51, 5.54], [8.79, 5.88, 3.87], [8.95, 7.48, 6.08], [4.81, 9.9, 6.38], [5.92, 2.99, 4.83], [5.77, 10.15, 0.85], [1.5, 2.23, 1.64], [4.83, 4.53, 0.74], [0.25, 2.35, 6.07], [9.96, 5.29, 0.03], [7.03, 1.48, 1.97], [5.36, 0.09, 3.62], [3.4, 0.26, 1.73], [8.9, 3.26, 5.04], [5.3, 1.91, 0.12], [0.77, 7.25, 9.92], [4.76, 2.49, 2.48], [4.74, 8.95, 9.21], [2.84, 2.53, 7.66], [10.38, 9.1, 7.68], [6.22, 6.75, 8.47], [7.31, 10.49, 5.23], [3.88, 6.43, 9.07], [1.94, 2.5, 4.29], [5.43, 7.09, 0.79], [3.99, 1.4, 5.3], [10.7, 7.11, 2.38], [10.31, 3.05, 8.61], [8.13, 7.05, 1.46], [3.79, 6.95, 5.98], [5.63, 5.59, 3.63], [6.22, 7.79, 6.14], [9.28, 0.52, 7.3], [9.98, 9.2, 4.71], [3.61, 7.45, 3.28], [9.99, 1.39, 3.01], [5.1, 3.94, 8.78], [1.47, 10.58, 5.09], [7.81, 3.26, 8.03], [6.21, 1.45, 6.91], [0.74, 9.89, 2.04], [9.77, 8.76, 10.51], [7.94, 0.4, 10.08], [7.14, 8.53, 10.41], [7.71, 4.2, 2.36], [2.65, 8.53, 7.81], [6.31, 8.37, 3.1], [3.52, 4.34, 5.72], [2.18, 3.93, 10.13], [7.75, 9.37, 8.1], [10.8, 4.22, 2.4]], "Sn": [[7.62, 6.53, 7.13], [7.26, 4.4, 4.3], [2.1, 5.91, 9.6], [2.11, 1.44, 6.08], [8.72, 9.55, 6.3], [9.49, 10.28, 9.18], [4.61, 7.77, 7.6], [4.03, 2.38, 9.38], [2.14, 5.7, 5.89], [8.87, 4.06, 9.6], [10.81, 3.1, 4.11], [6.32, 10.17, 9.54], [10.28, 7.08, 4.5], [5.52, 5.71, 10.03], [1.54, 0.49, 0.8], [8.85, 0.96, 1.24], [1.23, 9.24, 6.57], [9.3, 5.49, 1.91], [3.06, 10.17, 9.04], [1.76, 4.11, 1.36], [5.18, 7.38, 4.47], [9.25, 2.47, 6.94], [0.6, 8.31, 0.83], [6.57, 3.26, 0.97], [3.95, 3.21, 4.17], [4.2, 6.04, 2.02]], "W": [[5.65, 0.41, 5.6], [7.1, 8.5, 1.42], [5.09, 0.7, 1.96]], "Zn": [[6.01, 3.48, 7.07], [0.04, 10.6, 3.7], [9.65, 7.06, 9.63], [1.29, 3.39, 8.32]]}}, "density": {"method": "The volume that VASP's r²SCAN+rVV10 gave after the learned potential's quench.", "known_error": "It was 4% from the measured density (root mean square) in 45 oxide glasses and dense films.", "g_per_cm3": 6.47}, "thermal_conductivity": {"method": "Calculated by the harmonic theory of Allen and Feldman, in r²SCAN+rVV10 without spin, by our plane-wave PAW DFT code. That relaxed the cell's atoms again at its volume, to 0.003 eV/Å, and found its force constants by perturbation theory, at 500 eV and Γ. They were interpolated to 4×4×4 wavevectors, with the long-ranged forces of the Born charges. A mode's diffusivity sums its couplings to the others by the heat flux, and we gave that sum's delta function a Gaussian's standard deviation of 1.1 meV, which is four spacings of the lower half of the modes. The modes have Bose–Einstein statistics, and the structure is frozen at every temperature. Anharmonicity, the long free paths of sound waves, any electrons' heat and a film's interfaces are left out.", "known_error": "It usually reads low, and it failed its check on films. For about 55 bulk oxide glasses at room temperature, it gave a median 0.8 of the measured value, and 0.65 to 1.1 for eight in ten. About a quarter of those were measured as diffusivities, which we multiplied by our own heat capacities. For 19 oxide and nitride films the median was 0.8 too, but that range was 0.5 to 1.6, and it predicted the changes between one laboratory's films no better than assuming none. In–Zn and In–Ga–Zn oxides read 0.45 to 0.75, and no oxide of Hf or Zr could be checked. Other temperatures are nearly unchecked, and the cold values can be much lower still, as Si₃N₄'s was at 100 K.", "at_300_k_w_per_m_k": 0.759, "along_x_y_and_z_at_300_k_w_per_m_k": [0.723, 0.735, 0.819], "by_temperature_w_per_m_k": {"100 K": 0.407, "150 K": 0.545, "200 K": 0.642, "250 K": 0.71, "300 K": 0.759, "400 K": 0.819, "500 K": 0.853, "600 K": 0.873}}, "dielectric_response": {"method": "Perturbation theory in r²SCAN+rVV10 by our DFT code, on a shifted 2×2×2 mesh, with the ions' part from the harmonic modes at Γ. One soft mode can dominate that part in a cell.", "known_error": "These weren't themselves checked against measurements. In 356 oxide cells both constants were a median 2% above those of a method in VASP, whose static constant erred by about 25% against measured oxides. That one was 1.6 to 1.8 times too high for five of nine films with much La or Zr, and only 0.4 to 0.6 of the four highest measured constants, those of Nb₂O₅, SrTa₂O₆, LaLuO₃ and a bismuth borate.", "electronic_dielectric_constant": 4.28, "static_dielectric_constant": 13.3, "mean_born_charges_e": {"O": -2.09, "Sn": 4.18, "W": 6.14, "Zn": 2.22}}, "run_times": ["r²SCAN+rVV10 relaxation, perturbation theory with a field and Allen–Feldman sums in our DFT code (98 atoms): 666 s on 16 vCPUs (AMD EPYC)."]}